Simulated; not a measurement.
{"formula": "LiAg2PSe4", "space_group": "I-4", "property": "refractive index and optical absorption", "method": {"name": "r²SCAN by independent particles, moved to HSE06's gap, without excitons, local fields, phonons or spin–orbit coupling", "program": "dft", "known_error": "In our tests on 54 crystals with direct gaps over 1.2 eV, it missed the refractive index measured below the gap by 3% on average, while Abbe numbers were about a quarter too high, and absorption near the edge was often only half the measured."}, "notes": ["The onsets share the error of HSE06's gap. In our tests on 80 compounds of Cu or Ag, HSE06 missed the measured gap by 0.35 eV on average, and was usually too narrow.", "The remaining notes are on the crystal's structure and ground state.", "r²SCAN puts Cu's and Ag's filled d levels too high, so such a compound's gap is typically 0.6 to 1.1 eV too narrow, and can close."], "values": {"refractive_index_at_long_wavelengths": 2.58, "electronic_permittivity": 6.66, "refractive_index_at_589_nm": 2.97, "birefringence_at_long_wavelengths": 0.05, "birefringence_at_589_nm": 0.002, "abbe_number": null, "onset_of_direct_absorption_at_1_per_μm_eV": 2.22, "onset_above_band_gap_eV": 0.3, "onset_of_direct_absorption_at_10_per_μm_eV": 2.58, "direct_absorption_at_589_nm_per_μm": 0, "efficiency_of_an_ideal_solar_cell_0.5_μm_thick_by_direct_absorption_percent": 15.8}, "structure": {"cell": {"a": 5.917, "c": 11.06}, "sites": [["Li", "2a", 0, 0, 0], ["Ag", "2b", 0, 0, 0.5], ["Ag", "2c", 0, 0.5, 0.25], ["P", "2d", 0, 0.5, 0.75], ["Se", "8g", 0.2083, 0.276, 0.8674]], "relaxed_in": "r²SCAN", "starting_structure": "a calculated one from the Alexandria database"}, "ground_state": {"method": "r²SCAN", "program": "dft", "energy_above_hull_meV_per_atom": 24, "magnetic_order": "none"}, "notes_on_the_results": {"notes": ["Every transition is moved up by 0.61 eV, which makes the least direct gap 2.13 eV, as in HSE06. The band gap in HSE06 is 1.92 eV, and without phonons nothing is absorbed between the two.", "The transition across r²SCAN's least direct gap, at Γ, is allowed: its Kane energy 2|p|²/m is 1.74 eV, as a mean over polarisations (0.00 across c and 5.2 along c). Another strong transition lies only 0.11 eV higher, and isn't counted.", "Some polarisation reaches 1 per μm at 2.15 eV, and at 2.26 eV all of them do, a spread of 0.11 eV. By axis, it is first reached at 2.26 eV across c and 2.15 eV along c.", "Up to 9 eV, the mean ε₂, smoothed by 0.1 eV, has 5 peaks, of which the lowest in energy and the most prominent are 5.8 at 2.8 eV, 8.5 at 4.6 eV, 5.8 at 6.0 eV and 8.7 at 8.0 eV.", "The mean index rises by 0.5002 from 656 to 486 nm, for an Abbe number of 3.9, which doesn't count, since the crystal absorbs at or near those wavelengths.", "Sunlight (AM1.5G) offers 16.6 mA/cm² above the band gap of 1.92 eV, of which a film 500 nm thick on a mirror, with no reflection at its front, absorbs 10.7 by direct transitions. With only the radiative loss of a perfect absorber with that gap, a film's efficiency would be 15.8%."]}, "run_times": {"this_property": ["HSE06 single point with band energies (8 atoms, 75 k-points, bands at 7 k-points): 30 s on 16 vCPUs (Intel Xeon).", "r²SCAN single point with independent-particle optics (8 atoms, 5×5×5 k-mesh, 92 bands, k·p interpolation between the k-points): 36 s on 4 vCPUs (Intel Xeon).", "r²SCAN single point with independent-particle optics (8 atoms, 5×5×5 k-mesh, 1 k-point for the optics, 15 empty bands): 18 s on 4 vCPUs (Intel Xeon).", "Together these used 12 vCPU-minutes."]}}